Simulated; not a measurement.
{"formula": "Na2S2", "space_group": "P6_3/mmc", "property": "relaxed structure and ground state", "method": {"name": "BEEF-vdW", "program": "VASP 6.6.1", "in_general": "The crystal is relaxed with density functional theory in VASP, a plane-wave PAW code, using BEEF-vdW, a nonlocal van der Waals functional that was trained on molecules, solids and surfaces, with spin. DFT starts from a learned potential's guess (PET-MAD or PET-OMat) where that lies near the starting structure, and from the starting structure too where the guess goes far. A few collinear magnetic orders are tried wherever a moment survives, and the relaxation keeps the starting symmetry unless such an order lowers it. All this is at 0 K, for perfectly ordered crystals, without zero-point energy, spin–orbit coupling or a Hubbard U. VASP gives the energies, forces and stresses, and our own optimiser moves the atoms and the cell, with the stress corrected for the finite cutoff.", "caveats": ["This is β-Na₂S₂, one of its two hexagonal forms."]}, "notes": ["Its formula, as written here, counts as 2 formula units."], "values": {"volume_Å3_per_atom": 22.71, "density_g_per_cm3": 2.01, "formation_energy_eV_per_atom": -0.898, "band_gap_eV": 1.34, "least_direct_gap_eV": 1.34, "magnetic_order": "none"}, "structure": {"cell": {"a": 4.499, "c": 10.366}, "sites": [["Na", "2a", 0, 0, 0], ["Na", "2c", "1/3", "2/3", 0.25], ["S", "4f", "1/3", "2/3", 0.6452]], "relaxed_in": "BEEF-vdW", "starting_structure": "a calculated one from the Materials Project", "before_relaxation": {"space_group": "P6_3/mmc", "cell": {"a": 4.452, "c": 10.176}, "sites": [["Na", "2a", 0, 0, 0], ["Na", "2c", "1/3", "2/3", 0.25], ["S", "4f", "1/3", "2/3", 0.6442]]}}, "notes_on_the_results": {"notes": ["Relaxed Na₂S₂ (its formula unit is taken as NaS): space group P6_3/mmc, 8 atoms in the primitive cell, 22.71 Å³ per atom, 2.01 g/cm³", "Neighbours: Na1 has 6 S at 3.00 Å [NaS₆ octahedron, angles 83 to 97°]. Na2 has 6 S at 2.82 Å. S has 1 S at 2.17 Å and 6 Na (3 at 2.82 and 3 at 3.00 Å). The shortest Na–Na distance is 3.67 Å.", "Formation energy: −0.898 eV per atom, from bcc Na (space group Im-3m) and orthorhombic S₈ (space group Fddd).", "Magnetism: no moments survive from a start with parallel spins.", "Band gap (BEEF-vdW): 1.34 eV, direct, at Γ."]}, "run_times": {"this_calculation": ["VASP, BEEF-vdW single point, 2 runs (8 atoms): 22 s (147 k-points) and 24 s (32 k-points, spin-polarised, light settings) on 16 vCPUs (Intel Xeon).", "The learned potential PET-OMat, finite-difference Hessian to precondition DFT's relaxation (8 atoms): 9 s on 4 vCPUs (Intel Xeon).", "VASP, BEEF-vdW relaxation (8 atoms, 32 k-points, 3 steps): 52 s on 16 vCPUs (Intel Xeon).", "VASP, BEEF-vdW single point with band energies (8 atoms, 75 k-points, bands at 48 k-points): 35 s on 16 vCPUs (Intel Xeon).", "Together these used 36 vCPU-minutes."]}}